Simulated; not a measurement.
{"material": "Zr₅Si₃ on AlP(001)", "family": "semiconductors under one contact", "design": {"semiconductor": "AlP", "face": "(001)", "contact": "Zr5Si3"}, "name": "Zr₅Si₃ on AlP(001)", "semiconductor": "AlP", "semiconductor_face": "(001)", "contact": "Zr5Si3", "contact_structure": "Mn₅Si₃ type", "contact_space_group": "P6_3/mcm", "spin": "none, so any magnetic order is left out", "terminating_element": null, "segregated_element": null, "method": "Periodic cells of alternating semiconductor and contact, each with two interfaces and its own orientation of the contact, which takes the strain. The learned potential PET-MAD chose each cell's endings and arrangement. Our DFT code then relaxed all but the semiconductor's middle in r²SCAN (PAW, 480 eV). A barrier joins r²SCAN's Fermi level to the bulk's HSE06 band edges through the electrostatic potential in that middle, with spin–orbit coupling in the valence edge. It and the interface energy are means of the cell's two interfaces. The interface energy is against the bulk semiconductor and the strained contact, whose strain energy is the learned potential's, at the chemical potentials given, which are in the middle of any range that is left free, and against the pure element for any added atoms. That with no reservoir has each cell at the potentials that favour it least, of those that the two crystals allow. A relaxation has settled once its forces are under 0.12 eV/Å and the next step promises under 0.03 eV, or once they are under 0.35 eV/Å and two steps have gained under 0.03 eV.", "check_against_measurements": {"summary": "The calculated electron barriers were compared with 84 published values, for cleanly laid metals and a few silicides on 16 semiconductors, and their difference between two semiconductors under one contact was 0.42 eV off (root mean square), or 0.38 eV without two partly finished cases. Diamond, SiC, GaN and ZnO were then set aside, as their barriers had been 0.6 to 1.2 eV off in separate checks of changing the contact, and on the other eleven it was 0.30 eV off, against 0.58 eV for predicting none, with barriers that were 0.16 eV too low on average, and nearly 0.4 eV on ZnS, ZnTe and CdTe. The difference between two contacts on one III–V crystal was worse than predicting none, and so was that between two nitrides or other such compounds on Si or Ge. On Ge, counting a later comparison, six of the seven contacts that were calculated under 0.35 eV measure 0.49 to 0.60. The ordered alloys, InAs, GaSb, AlSb, AlP, BP, BAs, BeTe, CdSe, the polar faces of CdS, compound contacts on any of these but Si and Ge, hole barriers, interface energies and the effect of changing the face are unchecked.", "properties": {"electron barrier": {"bar": "missed, with an error in a change of 0.42 eV, against a bar of 0.40 and 1.50 for predicting no change, once two partly finished cases are counted", "least_change_taken_as_resolved": "0.45 eV"}}, "failed": {"a barrier's change between two contacts on one III–V crystal": "an error in a change of 0.22 eV, against a bar of 0.40 and 0.17 for predicting no change", "a barrier's change between two nitrides or other such compounds on Si or Ge": "an error in a change of 0.36 eV, against a bar of 0.40 and 0.26 for predicting no change"}}, "notes": ["every interface is clean and at 0 K; the search lets the outer 3 to 4 Å of each crystal mix, which for a reactive metal can take up most or all of the contact, as that may be only 11 Å thick", "the search is short and can miss the lowest arrangement, and the barriers have no image lowering or band bending", "the k-mesh is shifted to leave out the zone's centre, so states at a band's very edge aren't sampled; a negative barrier means that the Fermi level lies in the band, and its size is rough", "VASP supplied the band edges' small steps from the k-mesh to the true extrema, and the spin–orbit shift"], "caution": "Some of these results are doubtful; see the notes after them.", "electron_barrier_eV": 0.54, "hole_barrier_eV": 1.71, "hse06_band_gap_eV": 2.26, "interface_energy_J_per_m2": 0.57, "interface_energy_with_no_reservoir_J_per_m2": 2.0, "values_are": "means over the cells", "cells_without_a_result": 0, "barrier_standard_error_eV": 0.15, "barrier_standard_error_is": "from the difference between a cell's two interfaces", "chemical_potentials_against_the_elements_eV": {"Al": -0.75, "P": -0.75, "Zr": -0.7, "Si": -1.17}, "cells": [{"contact_face": "(10-10)", "contact_strains_percent": [2.6, -1.8], "area_angstrom2": 89.8, "formula": "Al48P56Si16Zr42", "electron_barrier_eV": 0.56, "hole_barrier_eV": 1.7, "interface_energy_J_per_m2": 0.53, "rough_electron_barriers_at_the_semiconductors_upper_and_lower_faces_from_the_field_in_its_middle_eV": [0.85, 0.26], "depth_of_the_deepest_atom_whose_bonding_differs_from_the_bulks_angstrom": 4.1, "k_mesh": [6, 2, 1], "largest_force_eV_per_angstrom": 0.187, "relaxation_settled": true, "thickest_mixed_layer_angstrom": 2.2, "contact_atoms": 58, "contact_atoms_over_3.6_angstrom_from_the_semiconductors": 32, "structure_from_the_learned_potential": {"lattice_angstrom": [[3.869, 3.869, 0.0], [-11.608, 11.608, 0.0], [-1.564, -1.608, 36.27]], "species": ["Zr", "Si", "Zr", "Si", "Zr", "Zr", "Si", "Si", "Zr", "Zr", "Zr", "Zr", "Zr", "Zr", "Zr", "P", "P", "P", "Zr", "P", "P", "P", "Al", "Zr", "Zr", "Al", "Al", "Al", "Al", "Al", "P", "P", "P", "P", "P", "P", "Al", "Al", "Al", "Al", "Al", "Al", "P", "P", "P", "P", "P", "P", "Al", "Al", "Al", "Al", "Al", "Al", "P", "P", "P", "P", "P", "P", "Al", "Al", "Al", "Al", "Al", "Al", "P", "P", "P", "P", "P", "P", "Al", "Al", "Al", "Al", "Al", "Al", "P", "P", "P", "P", "P", "P", "Al", "Al", "Al", "Al", "Al", "Al", "P", "P", "P", "P", "P", "P", "Al", "Al", "Al", "Al", "Al", "Al", "P", "P", "P", "P", "P", "P", "Al", "Al", "Al", "Al", "Al", "Al", "P", "P", "P", "P", "P", "Zr", "P", "P", "Zr", "P", "Zr", "Zr", "Zr", "Zr", "Zr", "Zr", "Si", "Si", "Si", "Zr", "Si", "Zr", "Zr", "Zr", "Zr", "Zr", "Zr", "Zr", "Zr", "Zr", "Zr", "Zr", "Si", "Si", "Si", "Si", "Si", "Si", "Si", "Si", "Zr", "Zr", "Zr", "Zr", "Zr", "Zr", "Zr", "Zr"], "cartesian_positions_angstrom": [[-2.301, 7.188, -13.982], [-3.503, 4.483, -13.899], [-1.443, 2.458, -13.839], [-0.242, 5.163, -13.87], [-7.255, 8.172, -13.863], [-8.163, 12.874, -13.822], [-6.07, 10.831, -13.795], [-9.351, 10.202, -13.795], [1.227, 3.615, -12.153], [-4.996, 6.05, -12.151], [-10.858, 11.614, -11.988], [-4.558, 9.467, -11.818], [-1.917, 4.954, -11.653], [-7.719, 10.475, -11.458], [0.085, 6.816, -11.532], [-2.626, 7.643, -11.527], [-0.942, 1.997, -11.22], [-6.872, 7.866, -11.286], [-5.803, 12.44, -11.5], [-8.714, 13.237, -11.267], [0.083, 4.649, -9.928], [-3.969, 4.95, -9.886], [-2.723, 9.975, -9.396], [-3.98, 7.439, -9.339], [1.14, 2.195, -9.385], [-5.882, 9.924, -9.19], [1.866, 5.86, -8.924], [-9.258, 9.899, -8.988], [-7.664, 12.214, -9.21], [-1.853, 5.528, -8.728], [2.108, 3.876, -7.592], [-5.756, 11.729, -7.535], [-5.966, 7.861, -7.701], [-2.022, 7.711, -7.63], [-9.596, 11.822, -7.616], [-1.94, 3.731, -7.327], [-3.884, 11.619, -6.132], [-7.708, 11.638, -6.14], [-3.959, 3.858, -6.137], [-3.94, 7.713, -6.173], [0.072, 0.008, -6.146], [0.133, 3.865, -6.151], [-7.738, 9.673, -4.788], [-7.738, 13.542, -4.788], [-3.869, 5.804, -4.788], [-3.869, 9.673, -4.788], [0.0, 1.935, -4.788], [0.0, 5.804, -4.788], [-1.935, 9.673, -3.42], [-5.804, 9.673, -3.42], [1.935, 5.804, -3.42], [-1.935, 5.804, -3.42], [-5.804, 13.542, -3.42], [-9.673, 13.542, -3.42], [-5.804, 7.738, -2.052], [-5.804, 11.608, -2.052], [-1.935, 3.869, -2.052], [-1.935, 7.738, -2.052], [-9.673, 11.608, -2.052], [1.935, 3.869, -2.052], [-3.869, 3.869, -0.684], [-3.869, 7.738, -0.684], [0.0, 0.0, -0.684], [0.0, 3.869, -0.684], [-7.738, 7.738, -0.684], [-7.738, 11.608, -0.684], [-3.869, 5.804, 0.684], [-3.869, 9.673, 0.684], [0.0, 1.935, 0.684], [0.0, 5.804, 0.684], [-7.738, 9.673, 0.684], [-7.738, 13.542, 0.684], [1.935, 5.804, 2.052], [-1.935, 5.804, 2.052], [-5.804, 13.542, 2.052], [1.935, 1.935, 2.052], [-5.804, 5.804, 2.052], [-5.804, 9.673, 2.052], [-1.935, 3.869, 3.42], [-1.935, 7.738, 3.42], [-9.673, 11.608, 3.42], [1.935, 3.869, 3.42], [-5.804, 7.738, 3.42], [-5.804, 11.608, 3.42], [0.0, 0.0, 4.788], [0.0, 3.869, 4.788], [-7.738, 7.738, 4.788], [-7.738, 11.608, 4.788], [-3.869, 3.869, 4.788], [-3.869, 7.738, 4.788], [-0.007, 1.95, 6.182], [0.008, 5.803, 6.212], [-7.753, 9.674, 6.112], [-7.792, 13.555, 6.123], [-3.838, 5.79, 6.188], [-3.838, 9.655, 6.151], [-9.718, 9.705, 7.408], [-5.81, 9.636, 7.433], [1.925, 2.028, 7.552], [-1.903, 9.584, 7.549], [-1.912, 1.979, 7.616], [-1.922, 5.73, 7.634], [-5.848, 11.623, 8.707], [-9.685, 11.599, 8.794], [-5.858, 7.724, 8.808], [-1.861, 7.676, 9.006], [1.986, 3.925, 9.012], [-1.865, 3.839, 9.136], [-7.732, 11.619, 10.083], [-3.975, 11.636, 10.083], [-3.921, 7.71, 10.138], [0.162, 0.303, 10.337], [0.115, 4.332, 10.501], [0.026, 7.432, 10.576], [-8.229, 13.59, 11.322], [-4.163, 9.748, 11.399], [-8.08, 9.684, 11.512], [-4.182, 5.802, 11.538], [-1.289, 2.925, 12.896], [1.371, 2.075, 13.05], [-6.87, 8.624, 13.033], [-1.546, 7.124, 13.08], [3.372, 3.993, 13.166], [-7.311, 12.818, 13.202], [-4.233, 7.878, 13.207], [-2.314, 9.83, 13.24], [0.276, 5.269, 13.304], [-5.419, 10.927, 13.488], [-3.077, 4.798, 13.73], [-8.898, 10.479, 13.976], [1.653, 3.818, 15.418], [-10.54, 12.163, 15.494], [-4.064, 9.598, 15.477], [-0.978, 2.613, 15.5], [-4.629, 6.338, 15.521], [-6.75, 8.415, 15.58], [-7.926, 13.391, 15.621], [-1.97, 7.529, 15.594], [-9.052, 10.669, 17.297], [-3.184, 4.857, 17.265], [-5.648, 11.157, 17.187], [0.182, 5.333, 17.214], [-4.41, 8.012, 17.81], [1.362, 2.201, 17.832], [-2.478, 9.944, 17.803], [3.294, 4.134, 17.822], [-7.164, 8.798, 18.229], [-1.354, 2.999, 18.173], [-7.507, 12.992, 18.259], [-1.652, 7.201, 18.215], [-10.086, 11.696, 19.77], [-4.247, 5.912, 19.672], [-4.592, 10.101, 19.712], [1.235, 4.303, 19.751], [-7.334, 10.875, 20.141], [-1.49, 5.106, 20.074], [-5.4, 12.814, 20.143], [0.449, 7.042, 20.092], [-6.108, 7.741, 20.697], [-0.316, 1.988, 20.682], [-8.551, 14.028, 20.747], [-2.704, 8.245, 20.626]]}, "structure_relaxed_in_r2scan": {"lattice_angstrom": [[3.869, 3.869, 0.0], [-11.608, 11.608, 0.0], [-1.554, -1.579, 36.179]], "species": ["Zr", "Si", "Zr", "Si", "Zr", "Zr", "Si", "Si", "Zr", "Zr", "Zr", "Zr", "Zr", "Zr", "Zr", "P", "P", "P", "Zr", "P", "P", "P", "Al", "Zr", "Zr", "Al", "Al", "Al", "Al", "Al", "P", "P", "P", "P", "P", "P", "Al", "Al", "Al", "Al", "Al", "Al", "P", "P", "P", "P", "P", "P", "Al", "Al", "Al", "Al", "Al", "Al", "P", "P", "P", "P", "P", "P", "Al", "Al", "Al", "Al", "Al", "Al", "P", "P", "P", "P", "P", "P", "Al", "Al", "Al", "Al", "Al", "Al", "P", "P", "P", "P", "P", "P", "Al", "Al", "Al", "Al", "Al", "Al", "P", "P", "P", "P", "P", "P", "Al", "Al", "Al", "Al", "Al", "Al", "P", "P", "P", "P", "P", "P", "Al", "Al", "Al", "Al", "Al", "Al", "P", "P", "P", "P", "P", "Zr", "P", "P", "Zr", "P", "Zr", "Zr", "Zr", "Zr", "Zr", "Zr", "Si", "Si", "Si", "Zr", "Si", "Zr", "Zr", "Zr", "Zr", "Zr", "Zr", "Zr", "Zr", "Zr", "Zr", "Zr", "Si", "Si", "Si", "Si", "Si", "Si", "Si", "Si", "Zr", "Zr", "Zr", "Zr", "Zr", "Zr", "Zr", "Zr"], "cartesian_positions_angstrom": [[-2.367, 7.232, -13.969], [-3.556, 4.507, -13.867], [-1.48, 2.477, -13.836], [-0.304, 5.196, -13.863], [-7.291, 8.183, -13.855], [-8.224, 12.914, -13.806], [-6.143, 10.873, -13.794], [-9.407, 10.213, -13.798], [1.214, 3.606, -12.187], [-5.055, 6.085, -12.077], [-10.901, 11.597, -11.953], [-4.639, 9.481, -11.852], [-1.937, 4.966, -11.599], [-7.797, 10.518, -11.458], [0.051, 6.849, -11.514], [-2.698, 7.654, -11.531], [-0.982, 1.976, -11.255], [-6.955, 7.91, -11.309], [-5.871, 12.463, -11.487], [-8.763, 13.264, -11.287], [0.063, 4.604, -9.934], [-3.954, 4.962, -9.834], [-2.886, 10.174, -9.468], [-3.983, 7.48, -9.334], [1.118, 2.162, -9.38], [-5.918, 9.992, -9.204], [1.87, 5.803, -8.951], [-9.347, 9.919, -8.955], [-7.755, 12.343, -9.228], [-1.874, 5.528, -8.701], [2.099, 3.851, -7.576], [-5.751, 11.741, -7.533], [-5.97, 7.9, -7.701], [-2.012, 7.7, -7.632], [-9.61, 11.809, -7.584], [-1.932, 3.686, -7.342], [-3.892, 11.62, -6.13], [-7.701, 11.635, -6.146], [-3.956, 3.852, -6.153], [-3.936, 7.712, -6.187], [0.06, 0.008, -6.141], [0.122, 3.86, -6.159], [-7.738, 9.673, -4.788], [-7.738, 13.542, -4.788], [-3.869, 5.804, -4.788], [-3.869, 9.673, -4.788], [0.0, 1.935, -4.788], [0.0, 5.804, -4.788], [-1.935, 9.673, -3.42], [-5.804, 9.673, -3.42], [1.935, 5.804, -3.42], [-1.935, 5.804, -3.42], [-5.804, 13.542, -3.42], [-9.673, 13.542, -3.42], [-5.804, 7.738, -2.052], [-5.804, 11.608, -2.052], [-1.935, 3.869, -2.052], [-1.935, 7.738, -2.052], [-9.673, 11.608, -2.052], [1.935, 3.869, -2.052], [-3.869, 3.869, -0.684], [-3.869, 7.738, -0.684], [0.0, 0.0, -0.684], [0.0, 3.869, -0.684], [-7.738, 7.738, -0.684], [-7.738, 11.608, -0.684], [-3.869, 5.804, 0.684], [-3.869, 9.673, 0.684], [0.0, 1.935, 0.684], [0.0, 5.804, 0.684], [-7.738, 9.673, 0.684], [-7.738, 13.542, 0.684], [1.935, 5.804, 2.052], [-1.935, 5.804, 2.052], [-5.804, 13.542, 2.052], [1.935, 1.935, 2.052], [-5.804, 5.804, 2.052], [-5.804, 9.673, 2.052], [-1.935, 3.869, 3.42], [-1.935, 7.738, 3.42], [-9.673, 11.608, 3.42], [1.935, 3.869, 3.42], [-5.804, 7.738, 3.42], [-5.804, 11.608, 3.42], [0.0, 0.0, 4.788], [0.0, 3.869, 4.788], [-7.738, 7.738, 4.788], [-7.738, 11.608, 4.788], [-3.869, 3.869, 4.788], [-3.869, 7.738, 4.788], [-0.007, 1.948, 6.174], [0.011, 5.799, 6.208], [-7.744, 9.67, 6.112], [-7.79, 13.554, 6.117], [-3.827, 5.788, 6.185], [-3.823, 9.656, 6.147], [-9.715, 9.699, 7.41], [-5.793, 9.639, 7.434], [1.928, 2.014, 7.55], [-1.891, 9.577, 7.552], [-1.908, 1.972, 7.613], [-1.918, 5.716, 7.639], [-5.83, 11.62, 8.71], [-9.666, 11.594, 8.787], [-5.815, 7.722, 8.803], [-1.837, 7.664, 9.0], [2.0, 3.912, 8.995], [-1.878, 3.825, 9.133], [-7.72, 11.62, 10.087], [-3.932, 11.671, 10.072], [-3.881, 7.69, 10.151], [0.174, 0.281, 10.312], [0.122, 4.256, 10.475], [0.022, 7.388, 10.618], [-8.208, 13.567, 11.323], [-4.24, 9.774, 11.359], [-8.109, 9.681, 11.524], [-4.127, 5.764, 11.568], [-1.272, 2.95, 12.928], [1.373, 2.091, 13.038], [-6.858, 8.642, 13.021], [-1.52, 7.141, 13.03], [3.36, 4.035, 13.113], [-7.353, 12.843, 13.219], [-4.225, 7.903, 13.162], [-2.323, 9.853, 13.153], [0.283, 5.303, 13.221], [-5.473, 11.012, 13.356], [-3.027, 4.784, 13.802], [-8.902, 10.469, 13.996], [1.66, 3.853, 15.376], [-10.576, 12.18, 15.484], [-4.094, 9.648, 15.406], [-0.967, 2.626, 15.49], [-4.653, 6.383, 15.479], [-6.786, 8.476, 15.55], [-7.946, 13.425, 15.608], [-1.968, 7.56, 15.505], [-9.082, 10.686, 17.246], [-3.194, 4.89, 17.193], [-5.73, 11.232, 17.076], [0.118, 5.41, 17.09], [-4.46, 8.07, 17.721], [1.316, 2.245, 17.78], [-2.523, 10.011, 17.714], [3.265, 4.171, 17.782], [-7.195, 8.834, 18.203], [-1.38, 3.038, 18.156], [-7.58, 13.057, 18.259], [-1.713, 7.29, 18.176], [-10.121, 11.744, 19.69], [-4.293, 5.954, 19.57], [-4.648, 10.17, 19.606], [1.16, 4.382, 19.635], [-7.377, 10.921, 20.083], [-1.543, 5.172, 20.024], [-5.448, 12.862, 20.091], [0.397, 7.107, 20.036], [-6.136, 7.79, 20.661], [-0.355, 2.017, 20.643], [-8.62, 14.113, 20.726], [-2.765, 8.315, 20.588]]}}, {"contact_face": "(10-10)", "contact_strains_percent": [4.2, -3.2], "area_angstrom2": 89.8, "formula": "Al48P53Si16Zr43", "electron_barrier_eV": 0.53, "hole_barrier_eV": 1.72, "interface_energy_J_per_m2": 0.62, "k_mesh": [4, 2, 1], "largest_force_eV_per_angstrom": 0.059, "relaxation_settled": true, "thickest_mixed_layer_angstrom": 2.1, "contact_atoms": 59, "contact_atoms_over_3.6_angstrom_from_the_semiconductors": 32, "structure_from_the_learned_potential": {"lattice_angstrom": [[7.738, 0.0, 0.0], [0.0, 11.608, 0.0], [-1.277, 2.464, 35.878]], "species": ["Zr", "Zr", "Zr", "Si", "Si", "Zr", "Si", "Si", "Zr", "Zr", "Zr", "Zr", "Zr", "Zr", "Zr", "P", "Zr", "P", "P", "P", "P", "Zr", "Al", "Al", "Al", "Al", "Al", "P", "P", "P", "P", "P", "P", "Al", "Al", "Al", "Al", "Al", "Al", "Al", "P", "P", "P", "P", "P", "P", "Al", "Al", "Al", "Al", "Al", "Al", "P", "P", "P", "P", "P", "P", "Al", "Al", "Al", "Al", "Al", "Al", "P", "P", "P", "P", "P", "P", "Al", "Al", "Al", "Al", "Al", "Al", "P", "P", "P", "P", "P", "P", "Al", "Al", "Al", "Al", "Al", "Al", "P", "P", "P", "P", "P", "P", "Al", "Al", "Al", "Al", "Al", "Al", "P", "P", "P", "P", "P", "P", "Al", "Al", "Al", "Al", "Al", "Zr", "Zr", "Al", "P", "P", "P", "P", "P", "P", "Zr", "Zr", "Zr", "Zr", "Zr", "Zr", "Zr", "Zr", "Si", "Si", "Zr", "Si", "Si", "Zr", "Zr", "Zr", "Zr", "Zr", "Zr", "Zr", "Zr", "Zr", "Zr", "Zr", "Si", "Si", "Si", "Si", "Si", "Si", "Si", "Si", "Zr", "Zr", "Zr", "Zr", "Zr", "Zr", "Zr", "Zr"], "cartesian_positions_angstrom": [[0.997, -0.137, -13.791], [4.929, 8.723, -13.749], [4.971, 3.024, -13.607], [3.819, -0.122, -13.734], [2.104, 8.715, -13.643], [0.938, 5.634, -13.561], [3.762, 5.736, -13.58], [2.134, 2.841, -13.652], [5.896, 6.295, -11.961], [5.874, -0.163, -11.97], [7.829, 2.356, -11.908], [7.927, 8.882, -11.583], [3.029, 7.343, -11.382], [2.979, 1.28, -11.546], [3.018, 10.152, -11.482], [0.677, -0.123, -11.197], [2.844, 4.188, -11.317], [5.321, 8.896, -11.101], [5.283, 2.334, -11.005], [0.672, 6.235, -10.893], [4.323, 5.668, -9.846], [6.992, 4.278, -9.909], [1.364, 2.06, -9.175], [6.347, 1.726, -8.96], [1.44, 9.53, -9.02], [6.462, 9.519, -9.003], [2.016, 5.891, -8.825], [1.88, 0.024, -7.772], [1.858, 3.861, -7.627], [5.838, 11.478, -7.662], [5.819, 7.953, -7.337], [1.933, 7.78, -7.474], [5.822, 3.63, -7.411], [3.817, -0.01, -6.284], [3.802, 3.847, -6.174], [3.834, 7.769, -6.1], [0.035, -0.01, -6.216], [0.022, 3.858, -6.102], [0.038, 7.75, -6.076], [5.802, 5.858, -8.128], [3.869, 1.935, -4.788], [3.869, 5.804, -4.788], [3.869, 9.673, -4.788], [0.0, 1.935, -4.788], [0.0, 5.804, -4.788], [0.0, 9.673, -4.788], [5.804, 9.673, -3.42], [5.804, 1.935, -3.42], [5.804, 5.804, -3.42], [1.935, 9.673, -3.42], [1.935, 1.935, -3.42], [1.935, 5.804, -3.42], [5.804, 11.608, -2.052], [5.804, 3.869, -2.052], [5.804, 7.738, -2.052], [1.935, 11.608, -2.052], [1.935, 3.869, -2.052], [1.935, 7.738, -2.052], [0.0, 7.738, -0.684], [0.0, 0.0, -0.684], [0.0, 3.869, -0.684], [3.869, 7.738, -0.684], [3.869, 0.0, -0.684], [3.869, 3.869, -0.684], [0.0, 9.673, 0.684], [0.0, 1.935, 0.684], [0.0, 5.804, 0.684], [3.869, 9.673, 0.684], [3.869, 1.935, 0.684], [3.869, 5.804, 0.684], [1.935, 5.804, 2.052], [1.935, 9.673, 2.052], [1.935, 1.935, 2.052], [5.804, 5.804, 2.052], [5.804, 9.673, 2.052], [5.804, 1.935, 2.052], [1.935, 7.738, 3.42], [1.935, 11.608, 3.42], [1.935, 3.869, 3.42], [5.804, 7.738, 3.42], [5.804, 11.608, 3.42], [5.804, 3.869, 3.42], [3.869, 3.869, 4.788], [3.869, 7.738, 4.788], [3.869, 0.0, 4.788], [7.738, 3.869, 4.788], [7.738, 7.738, 4.788], [7.738, 0.0, 4.788], [3.846, 5.811, 6.146], [3.906, 9.683, 6.153], [3.782, 1.933, 6.19], [7.737, 5.789, 6.18], [7.799, 9.678, 6.162], [7.735, 1.926, 6.189], [5.756, 1.88, 7.477], [5.76, 5.749, 7.502], [1.949, 5.853, 7.534], [5.857, 9.603, 7.5], [1.994, 9.802, 7.534], [1.873, 1.932, 7.642], [6.056, 7.651, 8.806], [5.542, 3.797, 8.804], [5.739, 11.552, 8.8], [2.298, 7.849, 8.869], [1.78, 3.945, 9.053], [1.981, 0.046, 9.162], [7.389, 4.056, 10.235], [7.471, -0.016, 10.369], [3.719, 3.503, 10.387], [4.362, 7.976, 10.419], [4.219, 11.155, 10.586], [1.57, 6.239, 10.728], [1.898, 9.564, 10.783], [7.032, 8.44, 10.848], [3.998, 5.577, 11.401], [7.216, 2.129, 11.444], [3.25, 2.148, 12.52], [0.156, 10.645, 12.647], [0.104, 5.322, 12.703], [3.02, 8.221, 12.793], [5.312, 9.621, 12.836], [5.504, 3.836, 12.978], [5.578, 0.906, 13.047], [5.506, 6.77, 13.095], [0.546, 8.043, 13.433], [2.641, 11.099, 13.516], [2.594, 5.404, 13.645], [0.799, 2.53, 13.59], [6.409, 2.409, 15.242], [4.718, 11.011, 15.253], [7.52, 11.1, 15.263], [6.309, 8.324, 15.282], [4.688, 5.27, 15.3], [3.614, 2.473, 15.269], [7.46, 5.274, 15.336], [3.526, 8.213, 15.362], [2.664, 5.313, 17.092], [2.65, 11.12, 17.01], [0.691, 2.424, 17.024], [0.658, 8.213, 17.057], [5.536, 3.865, 17.585], [5.536, 9.661, 17.614], [5.535, 6.771, 17.591], [5.543, 0.954, 17.525], [0.162, 5.316, 18.019], [0.155, 11.1, 17.99], [3.185, 2.395, 17.967], [3.155, 8.226, 18.038], [4.038, 5.343, 19.547], [4.021, 11.124, 19.454], [7.06, 2.402, 19.432], [7.033, 8.202, 19.559], [1.662, 6.774, 19.96], [1.667, 0.952, 19.869], [1.695, 3.864, 19.922], [1.642, 9.668, 19.958], [6.536, 5.302, 20.462], [6.502, 11.072, 20.487], [4.58, 2.464, 20.42], [4.531, 8.226, 20.488]]}, "structure_relaxed_in_r2scan": {"lattice_angstrom": [[7.738, 0.0, 0.0], [0.0, 11.608, 0.0], [-1.194, 2.444, 35.874]], "species": ["Zr", "Zr", "Zr", "Si", "Si", "Zr", "Si", "Si", "Zr", "Zr", "Zr", "Zr", "Zr", "Zr", "Zr", "P", "Zr", "P", "P", "P", "P", "Zr", "Al", "Al", "Al", "Al", "Al", "P", "P", "P", "P", "P", "P", "Al", "Al", "Al", "Al", "Al", "Al", "Al", "P", "P", "P", "P", "P", "P", "Al", "Al", "Al", "Al", "Al", "Al", "P", "P", "P", "P", "P", "P", "Al", "Al", "Al", "Al", "Al", "Al", "P", "P", "P", "P", "P", "P", "Al", "Al", "Al", "Al", "Al", "Al", "P", "P", "P", "P", "P", "P", "Al", "Al", "Al", "Al", "Al", "Al", "P", "P", "P", "P", "P", "P", "Al", "Al", "Al", "Al", "Al", "Al", "P", "P", "P", "P", "P", "P", "Al", "Al", "Al", "Al", "Al", "Zr", "Zr", "Al", "P", "P", "P", "P", "P", "P", "Zr", "Zr", "Zr", "Zr", "Zr", "Zr", "Zr", "Zr", "Si", "Si", "Zr", "Si", "Si", "Zr", "Zr", "Zr", "Zr", "Zr", "Zr", "Zr", "Zr", "Zr", "Zr", "Zr", "Si", "Si", "Si", "Si", "Si", "Si", "Si", "Si", "Zr", "Zr", "Zr", "Zr", "Zr", "Zr", "Zr", "Zr"], "cartesian_positions_angstrom": [[0.969, -0.117, -13.783], [4.901, 8.721, -13.743], [4.898, 2.984, -13.614], [3.776, -0.072, -13.745], [2.074, 8.666, -13.656], [0.947, 5.733, -13.597], [3.742, 5.746, -13.619], [2.071, 2.84, -13.671], [5.904, 6.313, -12.072], [5.874, -0.153, -12.022], [7.788, 2.353, -11.861], [7.942, 8.888, -11.548], [3.062, 7.344, -11.381], [2.909, 1.306, -11.53], [2.991, 10.147, -11.466], [0.667, -0.126, -11.191], [2.77, 4.233, -11.344], [5.331, 8.9, -11.116], [5.226, 2.31, -11.012], [0.704, 6.227, -10.931], [4.411, 5.598, -9.926], [6.953, 4.335, -9.961], [1.37, 2.099, -9.159], [6.334, 1.754, -8.97], [1.474, 9.53, -9.014], [6.464, 9.521, -9.012], [2.112, 5.892, -8.866], [1.894, 0.038, -7.779], [1.876, 3.89, -7.612], [5.834, 11.479, -7.684], [5.831, 7.962, -7.325], [1.952, 7.763, -7.483], [5.843, 3.633, -7.408], [3.821, -0.004, -6.292], [3.822, 3.848, -6.183], [3.842, 7.767, -6.102], [0.035, -0.009, -6.24], [0.04, 3.862, -6.105], [0.062, 7.74, -6.086], [5.805, 5.869, -8.132], [3.869, 1.935, -4.788], [3.869, 5.804, -4.788], [3.869, 9.673, -4.788], [0.0, 1.935, -4.788], [0.0, 5.804, -4.788], [0.0, 9.673, -4.788], [5.804, 9.673, -3.42], [5.804, 1.935, -3.42], [5.804, 5.804, -3.42], [1.935, 9.673, -3.42], [1.935, 1.935, -3.42], [1.935, 5.804, -3.42], [5.804, 11.608, -2.052], [5.804, 3.869, -2.052], [5.804, 7.738, -2.052], [1.935, 11.608, -2.052], [1.935, 3.869, -2.052], [1.935, 7.738, -2.052], [0.0, 7.738, -0.684], [0.0, 0.0, -0.684], [0.0, 3.869, -0.684], [3.869, 7.738, -0.684], [3.869, 0.0, -0.684], [3.869, 3.869, -0.684], [0.0, 9.673, 0.684], [0.0, 1.935, 0.684], [0.0, 5.804, 0.684], [3.869, 9.673, 0.684], [3.869, 1.935, 0.684], [3.869, 5.804, 0.684], [1.935, 5.804, 2.052], [1.935, 9.673, 2.052], [1.935, 1.935, 2.052], [5.804, 5.804, 2.052], [5.804, 9.673, 2.052], [5.804, 1.935, 2.052], [1.935, 7.738, 3.42], [1.935, 11.608, 3.42], [1.935, 3.869, 3.42], [5.804, 7.738, 3.42], [5.804, 11.608, 3.42], [5.804, 3.869, 3.42], [3.869, 3.869, 4.788], [3.869, 7.738, 4.788], [3.869, 0.0, 4.788], [7.738, 3.869, 4.788], [7.738, 7.738, 4.788], [7.738, 0.0, 4.788], [3.841, 5.804, 6.134], [3.88, 9.686, 6.143], [3.792, 1.939, 6.184], [7.727, 5.79, 6.174], [7.77, 9.685, 6.171], [7.726, 1.928, 6.185], [5.757, 1.916, 7.505], [5.75, 5.748, 7.506], [1.94, 5.855, 7.525], [5.815, 9.641, 7.518], [1.969, 9.816, 7.538], [1.874, 1.918, 7.63], [5.937, 7.668, 8.8], [5.594, 3.831, 8.861], [5.701, 11.592, 8.834], [2.238, 7.843, 8.83], [1.8, 3.934, 9.014], [1.977, 0.048, 9.125], [7.468, 4.028, 10.28], [7.446, -0.127, 10.382], [3.708, 3.52, 10.389], [4.295, 7.99, 10.441], [4.153, 11.206, 10.619], [1.632, 6.22, 10.722], [1.849, 9.566, 10.786], [7.046, 8.404, 10.77], [4.0, 5.593, 11.442], [7.218, 2.078, 11.446], [3.314, 2.112, 12.471], [0.18, 10.629, 12.687], [0.083, 5.326, 12.634], [3.042, 8.26, 12.776], [5.363, 9.595, 12.814], [5.527, 3.812, 12.921], [5.649, 0.878, 13.108], [5.514, 6.751, 13.126], [0.556, 7.998, 13.356], [2.7, 11.03, 13.44], [2.568, 5.362, 13.668], [0.842, 2.549, 13.59], [6.44, 2.497, 15.234], [4.735, 10.958, 15.238], [7.564, 11.141, 15.238], [6.364, 8.33, 15.269], [4.717, 5.17, 15.277], [3.645, 2.408, 15.221], [7.491, 5.31, 15.294], [3.553, 8.169, 15.312], [2.712, 5.282, 17.082], [2.686, 11.101, 17.004], [0.706, 2.449, 17.01], [0.688, 8.192, 17.053], [5.56, 3.848, 17.591], [5.57, 9.648, 17.595], [5.568, 6.754, 17.525], [5.567, 0.945, 17.468], [0.197, 5.316, 17.979], [0.185, 11.112, 17.966], [3.2, 2.371, 17.93], [3.188, 8.2, 17.999], [4.071, 5.341, 19.536], [4.061, 11.114, 19.448], [7.074, 2.372, 19.444], [7.062, 8.183, 19.536], [1.692, 6.764, 19.949], [1.696, 0.939, 19.869], [1.706, 3.85, 19.896], [1.679, 9.657, 19.917], [6.575, 5.322, 20.436], [6.554, 11.079, 20.461], [4.582, 2.433, 20.37], [4.558, 8.192, 20.425]]}}], "notes_on_the_results": {"notes": ["in cells 1 and 2 the two interfaces together are rich in the semiconductor's anions, as the search could choose among a face's endings and add atoms; a real contact with fewer to draw on could have another barrier", "in all of its cells the two crystals have mixed, so the interface isn't abrupt: the barrier there is that of the mixed layer found, and not of the contact's own crystal and face, and the interface energy includes the heat of that reaction, as far as this thin cell and short search let it go", "the search could add or remove atoms at the chemical potentials given, as if from a reservoir, and the interface energy includes what that gained; had the two crystals been their only source, with pure elements left over, the same cells would give 2.00 J/m², or less if those elements reacted in turn"]}, "run_times": ["structure search with the learned potential PET-MAD, 2 runs (160 to 162 atoms): 877 to 1,161 s each on 16 vCPUs (AMD EPYC, Intel Xeon).", "r²SCAN relaxation in our DFT code, 2 runs (160 to 162 atoms): 149 to 293 s each on 16 vCPUs (AMD EPYC, Intel Xeon).", "r²SCAN single point in our DFT code (162 atoms): 495 s on 16 vCPUs (AMD EPYC).", "r²SCAN single point in our DFT code (160 atoms): 83 s on 16 vCPUs (AMD EPYC)."]}